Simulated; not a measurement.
{"formula": "Ba2ZnSnN", "space_group": "P2_1/m", "property": "plasma frequency and Fermi velocity", "method": {"name": "r²SCAN+rVV10", "program": "The DFT code and BoltzTraP2 26.3.1", "known_error": "In our tests on 28 metals, its plasma frequencies missed the measured ones by 13% in the median and were mostly too high, most of all in the magnets Fe and FeSn, at 1.7 and 2.6 times the measured."}, "notes": ["BoltzTraP2 interpolated the bands from 534 irreducible k-points. The sums over the Fermi surface are at 300 K, without spin–orbit coupling. The plasma frequency is Drude's, unscreened. All electrons are taken to have one mean free path λ, which isn't calculated. Correlations that make electrons heavier are left out.", "These are the figures of the magnetic order that is given, and can change much with that order."], "caution": "Some of these results are doubtful; see the notes after them.", "values": {"plasma_frequency_eV": 2.45, "rms_fermi_velocity_1e5_m_per_s": 4.56, "resistivity_times_mean_free_path_1e-16_ohm_m2": 46.7, "lowest_plasma_frequency_eV": 0.52, "highest_plasma_frequency_eV": 4.15, "resistivity_times_mean_free_path_along_best_axis_1e-16_ohm_m2": 17.5, "resistivity_times_mean_free_path_along_worst_axis_1e-16_ohm_m2": 442, "spin_polarisation_of_current_percent": 4}, "structure": {"cell": {"a": 7.638, "b": 4.091, "c": 9.766, "beta": 109.29}, "sites": [["Ba", "2e", 0.1848, 0.25, 0.3666], ["Ba", "2e", 0.1973, 0.25, 0.9684], ["Zn", "2e", 0.5643, 0.25, 0.7626], ["Sn", "2e", 0.6733, 0.25, 0.3015], ["N", "2e", 0.8285, 0.25, 0.8342]], "relaxed_in": "r²SCAN+rVV10", "starting_structure": "a calculated one from the Alexandria database"}, "ground_state": {"method": "r²SCAN+rVV10", "program": "dft", "energy_above_hull_meV_per_atom": 41, "magnetic_order": "ferromagnetic", "kind_of_order_is_decided_in_this_method": false}, "notes_on_the_results": {"notes": ["The plasma frequency is 4.15 eV along b, 0.73 at 7° from c and 0.52 at 7° from the normal to the bc plane, with a root mean square of 2.45.", "The resistivity times λ is 17.5 × 10⁻¹⁶ Ω m² along b, 206 at 9° from c and 442 at 9° from the normal to the bc plane, with a harmonic mean of 46.7.", "The mean plasma frequency is 1.77 eV for the majority spin and 1.70 eV for the minority spin, which add in squares. In these sums the two spins have 0.05 and 0.27 states per eV and atom, with root-mean-square velocities of 8.48 and 3.42 × 10⁵ m/s. With one relaxation time, the current's spin polarisation is 4%, in favour of the majority spin.", "Its free electrons move almost only along one direction. Such a metal often opens a gap by a Peierls distortion, which needs a larger cell or less symmetry than the relaxation allows.", "The remaining notes are on the crystal's structure and ground state.", "The magnetic order is undecided, since a rougher run with opposed spins, which are slight within the atomic spheres, ended near or below parallel spins and wasn't followed up. DFT often gives a metal weak moments that the real one lacks, so this one's may not be real."]}, "run_times": {"this_property": ["r²SCAN+rVV10 single point with band energies, 5 runs (10 atoms, 320 k-points, spin-polarised): from 32 s (bands at 84 k-points) to 51 s (bands at 320 k-points) on 16 vCPUs (AMD EPYC), summing to 3.4 min.", "BoltzTraP2, band interpolation and Boltzmann transport, 3 runs (10 atoms, 9 bands): from 4 s (84 irreducible k-points) to 5 s (215 irreducible k-points) on 4 vCPUs (AMD EPYC), summing to 13 s.", "Together these used 56 vCPU-minutes."]}}